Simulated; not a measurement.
{"step": "SiCl2CH3* → SiClCH3* + Cl*", "face": "hexagonal MoSi₂(10-11)", "about": "Part of a network of reactions for the thermal atomic layer deposition of MoSi2 on itself. The slab was cut from the crystal at rev-vdW-DF2's lattice (a = 4.612, c = 6.600 Å), and is 6.8 Å thick, with its lowest 45% of atoms held and Si outermost. In rev-vdW-DF2 it had the lowest surface energy, by only 0.7%, of 24 endings of 6 low-index faces that aren't polar, each in its smallest cell, at chemical potentials midway between those of the film's equilibria with its two neighbouring solids. In rev-vdW-DF2's tests of this slab with Cl, CO and an adatom, a finer k-mesh than the energies' moved an energy of adsorption by up to 0.02 eV (1.5%), a wider cell (where the site was the same) by 0.02 eV (1.3%), and more held layers by 0.03 eV (2.0%), where the percentages are of those energies' mean size. The solid MoSi2 of a cycle's reactions is the usual form, against which this one's static energy is +0.028 eV an atom in rev-vdW-DF2. The film is taken to be this form of the crystal, though it may grow in another, or be amorphous.", "method": "Plane-wave PAW DFT in our DFT code. rev-vdW-DF2 made the structures and vibrations, from starts that learned potentials proposed, and r²SCAN+rVV10, optB88-vdW and RPBE are single points on those structures. optB88-vdW is close kin to rev-vdW-DF2, so their agreement shows little, and RPBE has no dispersion, so it binds large fragments too weakly. A star marks what is adsorbed. Each fragment is alone in its cell on a clean face, where a film that grows is crowded and rough. Energies are electronic, with no zero-point energy unless they say so. The slab is Mo18Si42, with its lowest 27 atoms held, in a cell of 1.07 nm² by 25 Å, with a dipole correction. Its k-mesh is 2×2 shifted for structures and 3×3 for energies, which are extrapolated from a Gaussian smearing of 0.2 eV. Each energy had a search for lower electronic states. rev-vdW-DF2's also tested for a magnet, and the other methods have spin only where it found one. Wavenumbers are with the slab held still, so by the reduced mass the stretch of a bond to one of its atoms is too low, by up to about half where that atom is much the lighter. Reactants and products are each at their lowest found, and apart, from runs that aren't among those timed here. Atoms count as bonded within 1.22 times the sum of their covalent radii plus 0.1 Å, and hollows of different stacking aren't told apart.", "search": "The learned potential PET-MAD began 18 scans and 40 guesses with the bonds half made, and refined the lowest, which it also tried at 24 other places. Another learned potential climbed from 32 copies of the lowest tops. DFT tried 2 of the lowest paths, and a lower one may exist. Moves between sites and conformers are taken to be faster than the step. One calculator jumped between all these structures, which is the likely cause of any warning on its trajectory's energy.", "known_errors": ["Against 15 barriers of small molecules on Ru, Rh, Ir and NiAl, derived from measurements (three are those of functionals that match molecular beams, one of them RPBE), the mean absolute error was 0.41 eV (46% of the mean size) in rev-vdW-DF2, 0.50 (55%) in r²SCAN+rVV10, 0.35 (39%) in optB88-vdW and 0.16 (18%) in RPBE. On average rev-vdW-DF2 put the 7 from the gas 0.56 eV (77%) too low, the 5 splittings on the surface 0.29 eV (31%) too low and the 3 recombinations 0.28 eV (22%) too high. In rev-vdW-DF2, 29 differences between them of over 0.2 eV (0.87 on average) were 58% off, and 86% had the right sign. So rev-vdW-DF2 missed our pass mark (0.2 eV and 25%, with differences under 50% off and 85% right in sign). RPBE met it. Trends between faces are barely tested. No measured case had a halogen, a precursor or a large ligand, or was on Mo or a silicide.", "A random 162 steps were searched again on PET-MAD alone, about three times as hard and from another seed. In rev-vdW-DF2 its top was over 0.1 eV lower (about 14% of a typical barrier) in 24, and that much higher in 11. Only 10 of the lower ones were converged saddles that lead to the products, and those were at most 0.5 eV lower.", "As a test of the program alone, VASP made r²SCAN+rVV10 single points on the same structures for 1099 steps of smaller fragments without spin. Its barriers differed from our DFT code's by a mean 0.004 eV (0.6% of their mean size), and by at most 0.03."], "outcome": "The top is a saddle that was converged on DFT's forces, with a negative curvature along its mode. DFT relaxations from its two sides gave the structures before and after it. Those could stop at 0.05 eV/Å, so either may be a shelf and no true minimum.", "top_above_the_reactants_eV": {"rev-vdW-DF2": 0.16, "r²SCAN+rVV10": 0.27, "optB88-vdW": 0.24, "RPBE": 0.51, "range": "0.35 eV, 119% of their mean size (0.11 eV without RPBE)"}, "reaction_energy_eV": {"rev-vdW-DF2": -0.72, "r²SCAN+rVV10": -0.78, "optB88-vdW": -0.67, "RPBE": -0.32, "range": "0.46 eV, 74% of their mean size (0.11 eV without RPBE)", "signs": "agree"}, "rates": {"about": "By transition-state theory, at kT/h over the highest in free energy of the top and the two sides, with no tunnelling, diffusion or count of equivalent paths. Where two fragments meet, a constant is per site, and is to be multiplied by both coverages. The adsorbate's atoms vibrate harmonically on a rigid slab, with imaginary modes and those under 50 cm⁻¹ raised to that, which understates the entropy of what is loosely bound.", "°C": [200, 300, 400], "forward": {"rev-vdW-DF2_zero_point_change_to_the_top_eV": -0.03, "rev-vdW-DF2_prefactor_over_the_top_at_300_°C_per_s": "1.2e+12", "log10_rate_constant_per_s": {"rev-vdW-DF2": [10.6, 10.9, 11.1], "r²SCAN+rVV10": [9.4, 9.9, 10.2], "optB88-vdW": [9.8, 10.2, 10.5], "RPBE": [6.9, 7.8, 8.4], "range": [3.7, 3.1, 2.7], "range_without_RPBE": [1.2, 1.0, 0.9]}}, "backward": {"rev-vdW-DF2_zero_point_change_to_the_top_eV": -0.01, "rev-vdW-DF2_prefactor_over_the_top_at_300_°C_per_s": "3.9e+12", "log10_rate_constant_per_s": {"rev-vdW-DF2": [3.3, 4.9, 6.1], "r²SCAN+rVV10": [1.4, 3.4, 4.8], "optB88-vdW": [3.1, 4.8, 6.0], "RPBE": [3.9, 5.4, 6.5], "range": [2.5, 2.0, 1.7], "range_without_RPBE": [1.9, 1.5, 1.3]}}}, "in_rev-vdW-DF2": {"apart": {"SiCl2CH3*": "Si to 1 Si", "SiClCH3*": "Si to 1 Mo and 1 Si", "Cl*": "Cl to 1 Mo and 1 Si"}, "along_the_path": {"before": {"eV_against_the_top_on_the_structures_mesh": -0.05, "parting_Si5–Cl6_Å": 2.16, "bonded": "Si to 1 Mo"}, "top": {"eV_against_the_top_on_the_structures_mesh": 0.0, "parting_Si5–Cl6_Å": 2.35, "bonded": "Si to 1 Mo and 1 Si; Cl to 1 Si"}, "after": {"eV_against_the_top_on_the_structures_mesh": -0.42, "parting_Si5–Cl6_Å": 3.75, "bonded": "Si to 1 Mo and 1 Si; Cl to 1 Si"}}, "at_the_top": {"bonds_to_the_slab_Å": {"Si5–Mo(s)": [2.58], "Si5–Si(s)": [2.86], "Cl6–Si(s)": [2.55]}, "own_bonds_Å": {"C1–H2": 1.1, "C1–H3": 1.1, "C1–H4": 1.1, "C1–Si5": 1.89, "Si5–Cl6": 2.35, "Si5–Cl7": 2.12}, "bader_charge_e": -0.39, "bader_charges_e": {"C1": -0.7, "H2": 0.01, "H3": 0.04, "H4": 0.02, "Si5": 1.64, "Cl6": -0.66, "Cl7": -0.74}, "work_function_eV": {"clean": 5.07, "with_it": 5.16}, "d_band_centre_of_the_bonded_atoms_when_clean_eV": -0.1, "largest_move_of_a_slab_atom_Å": 0.24, "wavenumbers_cm-1": "22i 58 67 90 126 152 174 181 218 252 288 450 655 760 768 1223 1377 1391 2924 3000 3022", "structure_Å": "C1 0.00 0.00 2.44; H2 0.86 -0.56 2.03; H3 -0.23 -0.40 3.44; H4 0.28 1.06 2.54; Si5 -1.55 -0.09 1.36; Cl6 -1.79 -2.40 1.72; Cl7 -2.93 0.67 2.78; Mo(s) -1.69 0.64 -1.11; Si(s) -3.97 -0.70 -0.04; Si(s) -2.37 -3.39 -0.56"}}, "run_times": ["a search for a fragment's poses with the learned potential PET-MAD (67 atoms): 748 s on 16 vCPUs (Intel Xeon).", "a search for a step's saddles with the learned potential PET-MAD (67 atoms): 522 s on 16 vCPUs (AMD EPYC).", "rev-vdW-DF2 search for a saddle and its ends in our DFT code, with the learned potential PET-MAD choosing the steps (67 atoms): 378 s on 16 vCPUs (AMD EPYC).", "rev-vdW-DF2 relaxation of a slab in our DFT code (60 atoms): 35 s on 16 vCPUs (Intel Xeon).", "rev-vdW-DF2 single point on a slab in our DFT code, with a search for lower electronic states, 3 runs (60 to 67 atoms): 21 to 409 s each on 16 vCPUs (AMD EPYC, Intel Xeon).", "r²SCAN+rVV10 single point on a slab in our DFT code, with a search for lower electronic states, 2 runs (60 to 67 atoms): 94 to 161 s each on 16 vCPUs (Intel Xeon).", "optB88-vdW single point on a slab in our DFT code, with a search for lower electronic states, 2 runs (60 to 67 atoms): 38 to 96 s each on 16 vCPUs (Intel Xeon).", "RPBE single point on a slab in our DFT code, with a search for lower electronic states, 2 runs (60 to 67 atoms): 33 to 52 s each on 16 vCPUs (Intel Xeon).", "searches for saddles and their ends with a learned potential, and not DFT (67 atoms): 21 s on one shared H100.", "rev-vdW-DF2 force constants of an adsorbate by finite differences in our DFT code, 2 runs (67 atoms): 256 to 269 s each on 16 vCPUs (AMD EPYC, Intel Xeon)."]}